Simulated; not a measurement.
{"formula": "KRuIrO6", "space_group": "P312", "property": "electric field gradients and quadrupole couplings", "method": {"name": "r²SCAN", "program": "dft", "known_error": "These runs use the DFT code's usual PAW data, as the ground state did."}, "notes": ["The gradients are for atoms at rest. Vzz is the tensor's principal value of largest size. A coupling is the size of eQVzz/h, for the isotope's tabulated quadrupole moment Q (Stone, IAEA, INDC(NDS)-0833, 2021).", "Spin–orbit coupling is left out, which can move the gradients at and beside Ir. In our tests it moved some heavy elements' by next to nothing, and Bi's in Bi₂Se₃ by over half.", "The gradients are those of the magnetic state, whose order, uneven filling of the orbitals or slight distortion can give a site a gradient or an asymmetry that the structure's symmetry forbids. Where it makes a site's atoms differ, the largest is given. An NQR line leaves out the hyperfine field of that order, which would split it.", "The remaining notes are on the crystal's structure and ground state.", "The ground state's two gaps alone don't show whether spin–orbit coupling has inverted the bands.", "With spin–orbit coupling a gap in r²SCAN is usually too narrow, unless the bands are inverted, so it needn't be nearer the real one than the gap without.", "The magnetic orders were compared without spin–orbit coupling, which is strong on Ru and Ir, and can change which is lowest.", "r²SCAN can choose the wrong magnetic order, or give one to a crystal that really has none."], "caution": "The crystal's structure or ground state is in some doubt; see the notes after the results.", "values": {"sites": {"K": {"Vzz_1e21_V_per_m2": -1.43, "asymmetry": 0.0, "isotope": "39K", "quadrupole_coupling_size_MHz": 2.09, "highest_NQR_line_MHz": 1.05}, "Ru": {"Vzz_1e21_V_per_m2": 6.91, "asymmetry": 0.0, "isotope": "101Ru", "quadrupole_coupling_size_MHz": 76.9, "highest_NQR_line_MHz": 23.1}, "Ir": {"Vzz_1e21_V_per_m2": 15.5, "asymmetry": 0.0, "Vzz_axis": "along c", "isotope": "191Ir", "quadrupole_coupling_size_MHz": 305, "highest_NQR_line_MHz": 153}, "O": {"Vzz_1e21_V_per_m2": 4.69, "asymmetry": 0.68, "isotope": "17O", "quadrupole_coupling_size_MHz": 2.9, "highest_NQR_line_MHz": 0.81}}}, "structure": {"cell": {"a": 5.227, "c": 5.788}, "sites": [["K", "1a", 0, 0, 0], ["Ru", "1d", "1/3", "2/3", 0.5], ["Ir", "1f", "2/3", "1/3", 0.5], ["O", "6l", -0.0011, 0.3829, 0.6785]], "relaxed_in": "r²SCAN", "starting_structure": "a calculated one from the Alexandria database"}, "ground_state": {"method": "r²SCAN", "program": "dft", "energy_above_hull_meV_per_atom": 33, "magnetic_order": "ferrimagnetic", "kind_of_order_is_decided_in_this_method": false}, "notes_on_the_results": {"notes": ["By Löwdin's projections in the DFT code, Ir's d orbitals hold 6.62 electrons, and dxy + dx²−y² − (dxz + dyz)/2 − dz² is +0.07, with z along the axis of Vzz. These counts move charge from anions to cations, so they compare only between sites with like neighbours, and to about 0.03 electron. A positive imbalance makes Vzz more positive, but uneven p orbitals, which aren't counted, often outweigh it.", "The gradient at Ir is less sure than the known error says.", "The gradient at Ir or Ru depends on how its open d shell is filled, which spin–orbit coupling, left out here, can change. In our tests on four salts of Fe with nearly degenerate d orbitals, the splittings were mostly 1.6 to 3 times too large.", "The remaining notes are on the crystal's structure and ground state.", "Without a U, the gap in r²SCAN of a compound with moments on an open d shell can be several times too narrow."]}, "run_times": {"this_property": ["r²SCAN single point with electric field gradients (9 atoms, 392 k-points, spin-polarised): 66 s on 4 vCPUs (Intel Xeon).", "r²SCAN single point (9 atoms, 392 k-points, spin-polarised): 78 s on 4 vCPUs (Intel Xeon).", "Together these used 9.6 vCPU-minutes."]}}